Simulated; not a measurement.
{"formula": "SrVRuAs2", "space_group": "I-4m2", "property": "magnetic ordering temperature, exchange couplings and magnons", "method": {"name": "r²SCAN linear response, with a classical Monte Carlo", "program": "The DFT code and UppASD 6.0.2"}, "notes": ["The spins are turned slightly, with all the electrons free to relax, and the energy is mapped on E = −Σ J e·e over pairs of unit vectors, so a positive J favours parallel spins.", "The model leaves out anisotropy, which can hold a collinear order against a small gain.", "The Curie–Weiss temperature is much rougher than an ordering temperature, and can have the wrong sign where couplings compete.", "A coupling's neighbours are the number of such pairs that an atom of its first site has, on average.", "The remaining notes are on the crystal's structure and ground state.", "r²SCAN can give a metal moments that are too large, or that the real one lacks, and can choose the wrong order."], "caution": "Some of these results are doubtful; see the notes after them.", "structure": {"cell": {"a": 3.957, "c": 12.962}, "sites": [["Sr", "2a", 0, 0, 0], ["V", "2c", 0, 0.5, 0.25], ["Ru", "2d", 0, 0.5, 0.75], ["As", "4e", 0, 0, 0.365]], "relaxed_in": "r²SCAN", "starting_structure": "a calculated one from the Alexandria database"}, "values": {"neel_temperature_K": null, "mean_field_temperature_K": null, "curie_weiss_temperature_K": 209, "model_keeps_the_order": false, "magnon_bandwidth_meV": null, "mean_spins_with_what_they_induce_μB": {"V": 1.15}, "chief_couplings": [{"pair": "V–V", "distance_Å": 3.96, "neighbours": 2, "spins": "parallel", "J_meV": 51.0}, {"pair": "V–V", "distance_Å": 3.96, "neighbours": 2, "spins": "opposed", "J_meV": 11.0}, {"pair": "V–V", "distance_Å": 5.6, "neighbours": 4, "spins": "opposed", "J_meV": -14.8}, {"pair": "V–V", "distance_Å": 7.06, "neighbours": 4, "spins": "parallel", "J_meV": -1.3}, {"pair": "V–V", "distance_Å": 7.06, "neighbours": 4, "spins": "opposed", "J_meV": -0.4}, {"pair": "V–V", "distance_Å": 7.91, "neighbours": 2, "spins": "parallel", "J_meV": -3.4}, {"pair": "V–V", "distance_Å": 7.91, "neighbours": 2, "spins": "parallel", "J_meV": -2.4}, {"pair": "V–V", "distance_Å": 8.85, "neighbours": 8, "spins": "half opposed", "J_meV": 2.7}]}, "ground_state": {"method": "r²SCAN", "program": "dft", "energy_above_hull_meV_per_atom": 57, "magnetic_order": "antiferromagnetic"}, "notes_on_the_results": {"notes": ["With all its spins parallel, the crystal lies 24 meV per spin above this order in r²SCAN, which is far more than in the model. So its spins don't follow the model, and none of these values can be relied on.", "In this calculation it is a metal.", "All of one atom's couplings add up to: V +127 meV. In such a sum each counts as positive where it favours this order. The model fades them out between 12 and 24 Å, and each sum is of the faded ones, though the chief couplings are given whole. Pairs that the crystal's symmetry relates have different couplings in this order, which no Heisenberg model on a rigid lattice would give. One cause may be that the order strains the cell, so that the pairs' lengths differ from those listed by up to 0.06 Å. The couplings are therefore averaged, and then add up to: V +49.5 meV. In the model, parallel spins lie 2.3 meV per spin below this order, with the structure held.", "Cooled in UppASD, the model ends in a spiral or canted state, 16 meV per spin below this order. That gain is 38.5% of the cooled state's energy. In that state the V–V pairs at 3.96 Å that are opposed in this order have a mean cosine of +1.00, and the V–V pairs at 5.60 Å that are opposed in this order have a mean cosine of +1.00. That is for the averaged couplings. With those that were calculated, a small turn lowers this order's energy.", "In a classical Monte Carlo (UppASD) the cooled state orders at 148 K, against 311 K in mean field. Since that state isn't the collinear order that was calculated, neither of its temperatures is given as a value. Couplings from small turns may not hold so far from the calculated order, so they suggest only that turning some spins would lower it. Moments this small change their size as they turn, which the model leaves out, so the temperatures may be wrong by a factor of two or more.", "The response is on a k-mesh of 588 points, with a smearing of 0.1 eV.", "A metal's distant couplings converge slowly. In our test on 142 metals of up to 16 atoms, by the force theorem, a k-mesh 1.5 times as fine, with the couplings faded out by 36 Å, changed the mean-field temperature by a median 1%. It changed those stiffnesses and magnon speeds that we would give as values by a median 3%, and one in ten by over 14%, and it reversed the order's stability against small turns in 9 of the metals.", "The remaining notes are on the crystal's structure and ground state.", "In its magnetic order, a distortion strains the crystal by up to 0.8%, which is averaged out in the structure that is given."]}, "run_times": {"this_property": ["r²SCAN single point (10 atoms, 80 k-points, spin-polarised, light settings): 20 s on 4 vCPUs (AMD EPYC).", "r²SCAN single point with exchange couplings (10 atoms, 588 k-points, spin-polarised): 17 min on 16 vCPUs (Intel Xeon).", "UppASD, classical Heisenberg Monte Carlo temperature scan with the model's ground state (2 spins and 594 couplings per cell, supercells of some thousands of spins): 11 min on 2 vCPUs (AMD EPYC).", "Together these used 5.1 vCPU-hours."]}}